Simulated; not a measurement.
{"fragment": "RhCl3", "formula": "RhCl3", "covered_by": "C2H5*, 5 in the cell, or 4.9 a nm²", "face": "RhAl(110)", "about": "Part of a network of reactions for the thermal atomic layer deposition of RhAl on itself. The slab was cut from the crystal at rev-vdW-DF2's lattice (a = 2.990 Å), and is 6.4 Å thick, with its lowest 50% of atoms held and Al and Rh outermost. In rev-vdW-DF2 it had the lowest surface energy of 8 endings of 5 low-index faces that aren't polar, each in its smallest cell, at chemical potentials midway between those of the film's equilibria with its two neighbouring solids. In rev-vdW-DF2's tests of this slab with Cl, CO and an adatom, a finer k-mesh than the energies' moved an energy of adsorption by up to 0.04 eV (2.3%), a wider cell (where the site was the same) by 0.009 eV (0.5%), and more held layers by 0.06 eV (3.7%), where the percentages are of those energies' mean size.", "method": "Plane-wave PAW DFT in our DFT code. rev-vdW-DF2 made the structures and vibrations, from starts that learned potentials proposed, and r²SCAN+rVV10, optB88-vdW and RPBE are single points on those structures. optB88-vdW is close kin to rev-vdW-DF2, so their agreement shows little. RPBE has no dispersion, so it binds large fragments too weakly, to the slab and to each other. A star marks what is adsorbed. Energies are electronic, with no zero-point energy unless they say so. PET-MAD ran with D3 dispersion. The slab is Al32Rh32, with its lowest 32 atoms held, in a cell of 1.01 nm² by 25 Å, with a dipole correction. Its k-mesh is 2×2 shifted for structures and 3×3 for energies, which are extrapolated from a Gaussian smearing of 0.2 eV. Each energy had a search for lower electronic states. rev-vdW-DF2's also tested for a magnet, and the other methods have spin only where it found one. In a bond or a structure the slab's atoms are marked (s) and the layer's (l), and z is from the slab's highest atom under the layer alone. Atoms count as bonded within 1.22 times the sum of their covalent radii plus 0.1 Å, and hollows of different stacking aren't told apart. Wavenumbers are with the slab held still, so by the reduced mass the stretch of a bond to one of its atoms is too low, by up to about half where that atom is much the lighter. The layer is held still too, so the stretch of a heavy atom's bond to one of its light atoms can be several times too low. The layer's copies are spectators, and whatever the equation names is added to them. Every structure has that same count, which stay whole on the slab but are arranged anew, and its energy is taken against the layer alone, as its own search arranged it, which needn't be the lowest way. What is added can squeeze the spectators into the rest of a small cell, which can cost more than on a wide face at this coverage. Only a metal atom that is added, bare or in a complex, may bond to spectators, and not if one of its ligands is their like. Any other bond to one counts as another species, and so as another step. Whether such a layer would form, or last at a process's temperature, isn't tested here.", "the_layer_alone_in_rev-vdW-DF2": {"copies_by_their_bonds": {"C to 1 Rh": 5}}, "known_errors": ["Against 9 binding energies of H, O and small molecules on Ru, Rh and Ir, derived from measurements, the mean absolute error was 0.33 eV (29% of the mean size) in rev-vdW-DF2, 0.49 (43%) in r²SCAN+rVV10, 0.33 (29%) in optB88-vdW and 0.29 (25%) in RPBE. In rev-vdW-DF2, all of them were too strong. RPBE's error is mostly that of NH₃ and two alkanes, which it binds too weakly or not at all. In rev-vdW-DF2, 7 differences between them of over 0.2 eV (0.61 on average) were 25% off, and 100% had the right sign. So rev-vdW-DF2 missed our pass mark (0.2 eV and 25%, with differences under 50% off and 85% right in sign). Trends between faces are barely tested. No measured case had a halogen, a precursor or a large ligand, or was on Mo or a compound.", "In all 26 whole reactions that were checked against tabulated enthalpies (of metal halides, carbonyls and RuO₄), all four methods put the way from the gaseous precursor to the film too far uphill, by a mean 1.6 to 1.9 eV a molecule (47% to 57% of the mean size). Their spread doesn't show this error, and how it's shared among the steps is unknown.", "That check is of clean faces. Among spectators only two values were checked, water's binding among O on Ru and CO's barrier to burning among O on Rh (with 0.44 of a layer, against the measured 0.5), and the mean absolute error was 0.18 eV (20% of the mean size) in rev-vdW-DF2, 0.33 (37%) in r²SCAN+rVV10, 0.18 (21%) in optB88-vdW and 0.27 (30%) in RPBE. These are too few for a pass.", "A lower arrangement may exist. A fragment that is no step's reactant has seldom had such a start.", "Of 161 random states and tops on covered faces, a search twice as long from another seed found one lower by over 0.1 eV for 29 (18%), by 1.12 eV at most, and only a higher one for 25. It found one for 1 of the 2 that had none.", "In 14 random cases with no spin in the narrower cells, VASP's r²SCAN+rVV10 gave the saddles' heights over their two ends within 0.008 eV of this program's on average (1.0% of their mean size), and 0.04 eV at worst."], "search": "The learned potential PET-MAD relaxed 56 starts, and then 32 changes to the lowest. The starts brought the free molecule down onto the layer or into a hole in it, or took its poses from the clean face, so a lower form may lie behind a barrier. Some were set aside, as a spectator rose out of contact with the slab (9 starts); it broke up (4 starts). Another learned potential relaxed the lowest again. DFT relaxed 5 of the proposed structures.", "reaction": "RhCl3(g) → RhCl3*", "its_energy_eV": {"covered": {"rev-vdW-DF2": -3.36, "r²SCAN+rVV10": -3.57, "optB88-vdW": -3.3, "RPBE": -0.99, "range": "2.58 eV, 92% of their mean size (0.27 eV without RPBE)", "signs": "agree"}, "clean": {"rev-vdW-DF2": -4.64, "r²SCAN+rVV10": -4.97, "optB88-vdW": -4.6, "RPBE": -3.01}}, "rise_from_the_clean_face_eV": {"rev-vdW-DF2": 1.28, "r²SCAN+rVV10": 1.4, "optB88-vdW": 1.3, "RPBE": 2.02, "range": "0.74 eV, 49% of their mean size (0.12 eV without RPBE)", "signs": "agree"}, "entrance": "PET-MAD pressed the molecule through the layer onto the slab and lifted it off in several ways, and DFT relaxed only the highest point of the lowest one or two, with the height of its centre held and springs that keep its bonds from stretching far, which can raise it. A point whose layer then moved by over 0.8 Å is passed over, so the easiest way in may be lower. It lay 5.3 Å from the slab, and at -0.88 eV against the free molecule in rev-vdW-DF2. So no clear barrier over the gas was seen, but the potential may hide one further in. The layer moved by up to 0.4 Å in that relaxation, so a point further in may lie higher.", "in_rev-vdW-DF2": {"bonded": "Rh to 1 Al and 2 Rh; Cl to 1 Al and 1 Rh; Cl to 2 Al and 1 Rh", "bonded_on_the_clean_face": "Rh to 2 Al and 1 Rh; Cl to 1 Rh; Cl to 1 Al and 1 Rh (×2)", "bonds_to_the_slab_Å": {"Rh1–Al(s)": [2.47], "Rh1–Rh(s)": [2.61, 2.91], "Cl3–Rh(s)": [2.47], "Cl3–Al(s)": [2.51], "Cl4–Al(s)": [2.36, 2.81], "Cl4–Rh(s)": [2.69]}, "own_bonds_Å": {"Rh1–Cl2": 2.32, "Rh1–Cl3": 2.25, "Rh1–Cl4": 2.33}, "bader_charge_e": -1.55, "bader_charges_e": {"Rh1": 0.04, "Cl2": -0.48, "Cl3": -0.51, "Cl4": -0.59}, "work_function_eV": {"the_layer_alone": 4.35, "with_it": 5.27}, "wavenumbers_cm-1": "50 72 108 134 139 151 170 212 237 300 326 348", "to_the_nearest_spectators_Å": ["Rh1–H(l) 2.41", "Cl4–H(l) 2.46", "Rh1–H(l) 2.50"], "structure_Å": "Rh1 0.00 0.00 1.94; Cl2 -0.08 -0.22 4.25; Cl3 -0.78 2.11 2.03; Cl4 0.68 -2.22 1.93; Al(s) 1.38 -0.38 -0.08; Rh(s) 0.41 2.00 -0.13; Rh(s) -1.37 -0.32 -0.26; Al(s) -2.25 2.08 -0.01; Al(s) -0.47 -2.82 -0.04; Rh(s) 2.21 -2.88 -0.18; H(l) -2.05 -1.28 1.99; H(l) 1.90 -3.86 3.31; H(l) 2.46 -0.27 2.26"}, "doubts": ["Some of these results are doubtful; see the notes after them."], "notes_on_the_results": {"doubts": ["In rev-vdW-DF2 3 of 6 starts of RhCl3* on the clean face didn't stay as they were. The lowest of those became RhCl2* + Cl*, 0.70 eV below the given state, which may be short-lived.", "On PET-MAD 102 of 112 starts of RhCl3* on the clean face broke up, so it may split as it lands. Its state is only the lowest that stayed whole."]}, "run_times": ["a search for a fragment's layers with the learned potential PET-MAD (148 atoms): 6,263 s on 16 vCPUs (AMD EPYC).", "anneals by molecular dynamics, and relaxations with a learned potential, and not DFT (99 atoms): 83 s on one shared H100.", "relaxations with a learned potential, and not DFT, 2 runs (99 to 103 atoms): 1 to 2 s each on one shared H100.", "rev-vdW-DF2 relaxation of a slab in our DFT code, 9 runs (99 to 103 atoms): 100 to 352 s each on 16 vCPUs (AMD EPYC, Intel Xeon).", "rev-vdW-DF2 single point on a slab in our DFT code, with a search for lower electronic states, 4 runs (99 to 103 atoms): 42 to 297 s each on 16 vCPUs (AMD EPYC, Intel Xeon).", "a search for a fragment's poses with the learned potential PET-MAD (68 atoms): 1,139 s on 16 vCPUs (Intel Xeon).", "a search for a fragment's poses among spectators with the learned potential PET-MAD (103 atoms): 1,484 s on 16 vCPUs (Intel Xeon).", "r²SCAN+rVV10 single point on a slab in our DFT code, with a search for lower electronic states, 2 runs (99 to 103 atoms): 179 to 233 s each on 16 vCPUs (Intel Xeon).", "optB88-vdW single point on a slab in our DFT code, with a search for lower electronic states, 2 runs (99 to 103 atoms): 57 to 67 s each on 16 vCPUs (AMD EPYC, Intel Xeon).", "RPBE single point on a slab in our DFT code, with a search for lower electronic states, 2 runs (99 to 103 atoms): 28 to 40 s each on 16 vCPUs (AMD EPYC).", "rev-vdW-DF2 force constants of an adsorbate by finite differences in our DFT code (103 atoms): 231 s on 16 vCPUs (AMD EPYC).", "rev-vdW-DF2 relaxation with a molecule's height held in our DFT code, with the learned potential PET-MAD choosing the steps, 2 runs (103 atoms): 253 to 385 s each on 16 vCPUs (AMD EPYC).", "rev-vdW-DF2 single point on a slab in our DFT code, with a search for lower electronic states (103 atoms): 137 s on 32 vCPUs (AMD EPYC).", "r²SCAN+rVV10 single point on a slab in our DFT code, with a search for lower electronic states (103 atoms): 151 s on 32 vCPUs (AMD EPYC).", "optB88-vdW single point on a slab in our DFT code, with a search for lower electronic states (103 atoms): 116 s on 32 vCPUs (AMD EPYC).", "RPBE single point on a slab in our DFT code, with a search for lower electronic states (103 atoms): 108 s on 32 vCPUs (AMD EPYC)."]}